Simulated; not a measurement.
{"formula": "C4H18Cl6Hg3N2O2S2", "space_group": "P-1", "property": "band gap under pressure", "method": {"name": "r²SCAN+rVV10, from cells of slightly less and more volume with the shape and atoms relaxed, at 0 K", "program": "dft", "known_error": "In our tests of r²SCAN on nine mostly stiff crystals without moments, the gap's dE/d ln V was on average 1.0 eV from the measured one and its dE/dP 7 meV per GPa, though a soft crystal's error per GPa can be many times that."}, "notes": ["Its molecules, chains or layers are only weakly bound to one another, so the modulus, and any slope per GPa, is rough.", "The slopes leave out spin–orbit coupling, which can change them.", "The remaining notes are on the crystal's structure and ground state.", "The gap in r²SCAN+rVV10 is typically 20 to 30% too narrow, by our tests."], "structure": {"cell": {"a": 6.81, "b": 8.608, "c": 8.865, "alpha": 110.48, "beta": 102.06, "gamma": 99.38}, "sites": [["N", "2i", 0.1586, 0.6995, 0.462], ["H", "2i", -0.009, 0.6675, 0.1094], ["H", "2i", 0.0222, 0.668, 0.4928], ["H", "2i", 0.1305, 0.9387, 0.4697], ["H", "2i", 0.1701, 0.3378, 0.7591], ["H", "2i", 0.1865, 0.5883, 0.3883], ["H", "2i", 0.2714, 0.3005, 0.3974], ["H", "2i", 0.2871, 0.8487, 0.3459], ["H", "2i", 0.2822, 0.7547, 0.5704], ["H", "2i", 0.3453, 0.4162, 0.5861], ["Hg", "1a", 0, 0, 0], ["Hg", "2i", 0.5024, 0.2509, 0.0009], ["C", "2i", 0.045, 0.2563, 0.7778], ["C", "2i", 0.1431, 0.8206, 0.3773], ["O", "2i", 0.2314, 0.3844, 0.4843], ["S", "2i", 0.1571, 0.0879, 0.811], ["Cl", "2i", 0.1348, 0.6812, 0.849], ["Cl", "2i", 0.4098, 0.1058, 0.2443], ["Cl", "2i", 0.4135, 0.5477, 0.1905]], "relaxed_in": "r²SCAN+rVV10", "starting_structure": "a measured one from the Crystallography Open Database"}, "values": {"gap_slope_with_pressure_meV_per_GPa": 50.2, "gap_slope_with_log_volume_eV": -1.18, "least_direct_gap_slope_with_log_volume_eV": -1.22, "hydrostatic_bulk_modulus_GPa": 23.5}, "ground_state": {"method": "r²SCAN+rVV10", "program": "dft", "energy_above_hull_meV_per_atom": 63, "band_gap_eV": 3.2, "band_gap_with_spin_orbit_eV": 3.18, "magnetic_order": "none"}, "notes_on_the_results": {"notes": ["With 2% less and more volume (steps of 0.02 in ln V), and the shape and atoms relaxed, the pressure changes by +0.51 and −0.43 GPa, which is a bulk modulus of 23.5 GPa. Each 1% of volume changes a by 0.20%, b by 0.42% and c by 0.24%, and the angles too.", "The r²SCAN+rVV10 gap changes by +25 meV when squeezed and by −23 meV when stretched, so dE/d ln V is −1.18 eV and dE/dP is 50.2 meV per GPa.", "The least direct gap changes by +25 meV when squeezed and by −24 meV when stretched, so its dE/d ln V is −1.22 eV and its dE/dP is 52.1 meV per GPa."]}, "run_times": {"this_property": ["r²SCAN+rVV10 relaxation in a fixed cell, 11 runs (37 atoms, 96 k-points): from 17 s (1 step) to 70 s (7 steps) on 16 vCPUs (AMD EPYC), summing to 9.0 min.", "r²SCAN+rVV10 single point with band energies, 3 runs (37 atoms, 36 k-points, bands at 52 k-points): 12 to 14 s each on 16 vCPUs (AMD EPYC), summing to 40 s.", "Together these used 2.6 vCPU-hours."]}}